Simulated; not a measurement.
{"formula": "NbRh4Pt4", "space_group": "I4/mmm", "property": "relaxed structure and formation energy", "method": {"name": "r²SCAN", "program": "our DFT code", "known_error": "On alloys and other crystals with few anions or none in our tests, it missed measured formation enthalpies by 0.05 eV per atom and volumes by 1.5% on average. Its competing phases and elements may have used any of our builds. Put on one zero, their energies agreed within 0.13 meV per atom in nine of ten, but about one magnetic run in fifty ended in another state."}, "notes": ["A learned potential took the relaxation's first steps, and DFT finished it. No distortion of lower symmetry was looked for, except any that an order of spins or orbitals brings, so the crystal may be unstable against one.", "The values with spin–orbit coupling rest on a further run, with no atom moved. All the others leave it out. In our tests on six compounds, our DFT code and VASP differed by 0.01 eV per atom on average in the coupling's effect on the formation energy.", "The hull is built from a list of measured and predicted phases of these elements, in the same method. Most of those were relaxed by a learned potential and then loosely by DFT, which in a few left the potential's cell as it was.", "In our tests the cohesive energies of 22 transition metals missed by 0.4 eV per atom on average, and a compound carries its elements' errors in proportion.", "The states at the Fermi level are averaged over about 0.1 eV.", "The formation energy is relative to bcc Nb, fcc Rh and fcc Pt.", "Our list of phases has no other structure of this formula, so none was compared."], "values": {"formation_energy_eV_per_atom": -0.368, "energy_above_hull_meV_per_atom": 0, "cohesive_energy_eV_per_atom": 6.03, "band_gap_eV": 0.0, "states_at_fermi_level_per_eV_per_atom": 0.81, "unenhanced_sommerfeld_coefficient_mJ_per_K2_per_mol_of_atoms": 1.9, "density_g_per_cm3": 16.1, "volume_Å3_per_atom": 14.73, "magnetic_order": "none", "formation_energy_with_spin_orbit_eV_per_atom": -0.357, "band_gap_with_spin_orbit_eV": 0.0, "states_at_fermi_level_with_spin_orbit_per_eV_per_atom": 0.84, "dimensions_of_bonding": 3, "is_polar": false, "nearest_neighbours_Å": {"Pt–Pt": 2.72, "Nb–Rh": 2.74}, "neighbours": {"Nb": "4 Rh at 2.74 Å and 8 Pt at 2.74 Å [cuboctahedron]", "Rh": "1 Nb at 2.74 Å, 5 Rh (1 at 2.74 and 4 at 2.76 Å) and 6 Pt (2 at 2.75 and 4 at 2.76 Å) [cuboctahedron]", "Pt": "4 Pt (2 at 2.72 and 2 at 2.78 Å), 2 Nb at 2.74 Å and 6 Rh (2 at 2.75 and 4 at 2.76 Å) [cuboctahedron]"}, "shortest_distances_of_other_pairs_Å": {"Nb–Nb": 3.92}, "lowest_mixture_of_other_formulas": [{"formula": "NbRh2Pt6", "space_group": "P4_2/mnm", "share_of_atoms": 0.6, "formation_energy_eV_per_atom": -0.405, "structure_is_from": "Alexandria"}, {"formula": "Rh", "share_of_atoms": 0.222}, {"formula": "NbRh2Pt", "space_group": "P4/mmm", "share_of_atoms": 0.178, "formation_energy_eV_per_atom": -0.649, "structure_is_from": "OQMD"}], "energy_above_that_mixture_meV_per_atom": -10}, "structure": {"cell": {"a": 8.225, "c": 3.918}, "sites": [["Nb", "2a", 0, 0, 0], ["Rh", "8i", 0.3332, 0, 0], ["Pt", "8h", 0.3349, 0.3349, 0]], "relaxed_in": "r²SCAN", "before_relaxation": {"source": "a guess, made by putting other elements into another crystal's structure, and relaxing or resizing it with learned potentials", "space_group": "I4/mmm", "cell": {"a": 8.247, "c": 3.922}, "sites": [["Nb", "2a", 0, 0, 0], ["Rh", "8i", 0.3327, 0, 0], ["Pt", "8h", 0.3348, 0.3348, 0]]}}, "notes_on_the_results": {"notes": ["The relaxed crystal is itself among the listed phases, one built by analogy with a form of NbPd₄Pt₄.", "No lower state came from starting with parallel or opposed spins."]}, "run_times": {"relaxation_and_ground_state": ["The learned potential PET-MAD, first guess at the structure, which DFT may not use (9 atoms): 14 s on 4 vCPUs (AMD EPYC).", "Our DFT code, r²SCAN single point, 9 runs (9 atoms): from 7 s (360 k-points, light settings) to 47 s (320 k-points, spin-polarised, light settings) on 4 vCPUs (Intel Xeon), summing to 2.9 min.", "Our DFT code, r²SCAN single point, 3 runs (18 atoms, spin-polarised, light settings): from 11 s (160 k-points) to 29 s (180 k-points) on 16 vCPUs (AMD EPYC), summing to 54 s.", "Our DFT code, r²SCAN relaxation (9 atoms, 320 k-points, 5 steps): 15 s on 4 vCPUs (Intel Xeon).", "Our DFT code, r²SCAN single point with band energies (9 atoms, 320 k-points, bands at 159 k-points): 40 s on 4 vCPUs (Intel Xeon).", "Our DFT code, r²SCAN single point with density of states (9 atoms, 192 k-points, 1,536-point k-mesh for the density of states): 34 s on 4 vCPUs (Intel Xeon).", "Our DFT code, r²SCAN+SOC single point with density of states (9 atoms, 192 k-points, 1,536-point k-mesh for the density of states): 17 s on 16 vCPUs (AMD EPYC).", "Together these used 37 vCPU-minutes."]}}